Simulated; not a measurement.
{"formula": "SrIn2F8", "space_group": "C2/m", "property": "relaxed structure and formation energy", "method": {"name": "r²SCAN", "program": "dft", "known_error": "On oxides and halides in our tests, it missed measured formation enthalpies by 0.07 eV per atom and volumes by 1% on average. Its competing phases and elements may have used one too. Put on one zero, their energies agreed within 0.13 meV per atom in nine of ten, but about one magnetic run in fifty ended in another state."}, "notes": ["A learned potential took the relaxation's first steps, and DFT finished it. No distortion of lower symmetry was looked for, except any that an order of spins or orbitals brings, so the crystal may be unstable against one.", "The hull is built from a list of measured and predicted phases of these elements, in the same method. Most of those were relaxed by a learned potential and then loosely by DFT, which in a few left the potential's cell as it was.", "A label such as F1 counts that element's sites, in the structure's order.", "The formation energy is relative to fcc Sr (ferromagnetic in r²SCAN, unlike the real metal; the moments lower that metal by about 8 meV per Sr atom), tetragonal In and F₂ molecules.", "Our list of phases has no other structure of this formula, so none was compared.", "The gap of a halide in r²SCAN is typically 25 to 35% too narrow, by our tests."], "structure": {"cell": {"a": 6.665, "b": 9.965, "c": 4.093, "beta": 100.62}, "sites": [["Sr", "2a", 0, 0, 0], ["In", "4h", 0, 0.3235, 0.5], ["F", "4g", 0, 0.2543, 0], ["F", "4i", 0.387, 0, 0.2132], ["F", "8j", 0.1889, 0.1369, 0.5705]], "relaxed_in": "r²SCAN", "before_relaxation": {"source": "a calculated one, made by putting other elements into a structure from the Materials Project or the Crystallography Open Database and relaxing it with the learned potential PET-OMat", "space_group": "C2/m", "cell": {"a": 6.766, "b": 10.106, "c": 4.18, "beta": 100.14}, "sites": [["Sr", "2a", 0, 0, 0], ["In", "4h", 0, 0.3233, 0.5], ["F", "4g", 0, 0.254, 0], ["F", "4i", 0.3863, 0, 0.2169], ["F", "8j", 0.1881, 0.1374, 0.5719]]}}, "values": {"formation_energy_eV_per_atom": -3.212, "energy_above_hull_meV_per_atom": 0, "cohesive_energy_eV_per_atom": 4.45, "band_gap_eV": 4.9, "gap_is_direct": true, "least_direct_gap_eV": 4.9, "density_g_per_cm3": 5.83, "volume_Å3_per_atom": 12.14, "magnetic_order": "none", "dimensions_of_bonding": 3, "is_polar": false, "nearest_neighbours_Å": {"In–F": 2.16, "Sr–F": 2.53}, "neighbours": {"Sr": "12 F at 2.53 to 2.80 Å [SrF₁₂ cuboctahedron]", "In": "8 F at 2.16 to 2.23 Å", "F1": "2 In at 2.16 Å (143° apart) and 1 Sr at 2.53 Å", "F2": "2 In at 2.17 Å (108° apart) and 1 Sr at 2.57 Å", "F3": "2 In at 2.18 and 2.23 Å (111° apart) and 2 Sr at 2.71 and 2.80 Å"}, "shortest_distances_of_other_pairs_Å": {"In–In": 3.52, "Sr–In": 3.82}, "lowest_mixture_of_other_formulas": [{"formula": "InF3", "space_group": "R-3c", "share_of_atoms": 0.545, "formation_energy_eV_per_atom": -2.804, "structure_is_from": "the Materials Project"}, {"formula": "Sr2InF7", "space_group": "P2_1/c", "share_of_atoms": 0.455, "formation_energy_eV_per_atom": -3.703, "structure_is_from": "the Materials Project"}], "energy_above_that_mixture_meV_per_atom": 0}, "notes_on_the_results": {"notes": ["Through its 12 F, Sr shares faces with 2 Sr and 4 In, edges with 4 In, and corners with 4 In. Through its 8 F, In shares faces with 2 Sr, edges with 2 Sr and 3 In, and corners with 2 Sr and 2 In.", "The relaxed crystal is itself among the listed phases, one built by analogy with a form of BaY₂F₈.", "No moments survive from a start with parallel spins.", "The band gap is direct, at Γ. The valence bands are as high at a point near k = (0.28, 0, 0.19), to within 0.01 eV. Here k is in the reciprocal axes of the conventional cell."]}, "run_times": {"relaxation_and_ground_state": ["The learned potential PET-MAD, first guess at the structure, which DFT may not use (11 atoms): 16 s on 4 vCPUs (AMD EPYC).", "r²SCAN single point, 2 runs (11 atoms): 9 s (80 k-points, spin-polarised) and 17 s (324 k-points) on 4 vCPUs (AMD EPYC).", "r²SCAN relaxation (11 atoms, 80 k-points, 5 steps): 9 s on 4 vCPUs (AMD EPYC).", "r²SCAN single point with band energies (11 atoms, 80 k-points, bands at 165 k-points): 7 s on 16 vCPUs (AMD EPYC).", "r²SCAN single point with band energies (11 atoms, 80 k-points, bands at 38 k-points): 11 s on 4 vCPUs (AMD EPYC).", "Together these used 6.0 vCPU-minutes."]}}